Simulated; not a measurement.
{"formula": "CoRuRh4", "space_group": "Pmmm", "property": "magnetic ground state among collinear orders", "method": {"name": "r²SCAN", "program": "dft", "known_error": "On metals of V to Ni other than oxides and halides in our tests, it told rightly whether a magnet has a net moment or is an antiferromagnet in 82 of 96, made strong magnets' net moments 14% too large on average, and gave moments to 13 of 22 that have no magnetic order. Its competing phases and elements may have used any of our builds. Put on one zero, their energies agreed within 0.13 meV per atom in nine of ten, but about one magnetic run in fifty ended in another state."}, "notes": ["The moments are spins alone, and a site's is that within a sphere whose radius is about 0.4 of its atom's shortest bond.", "A label such as Rh1 counts that element's sites, in the structure's order.", "r²SCAN puts the magnetic metals Cr, Fe and Co too low in energy beside many of their compounds, so one that has been made can seem unstable, most of all where that element is among its competing phases.", "Plain r²SCAN's moments in the antiferromagnetic metals that we tested were about right where the measured ones are large, but 1 to 2 μB too high where those are about 2 μB or less. Plain r²SCAN also gives moments, small or large, to many metals that have no magnetic order."], "caution": "Some of these results are doubtful; see the notes after them.", "values": {"magnetic_order": "antiferromagnetic", "kind_of_order_is_decided_in_this_method": true, "net_moment_μB_per_formula_unit": 0.0, "site_moments_μB": {"Co": [2.16, -2.16], "Rh1": [0.09, -0.09], "Rh2": [0.49, -0.49]}, "list_of_orders": [{"order": "the ground state's order (spins opposed in none of the Co–Co pairs at 2.66 Å, none at 3.76 Å and all at 8.00 Å)", "energy_meV_per_magnetic_atom": -14.2}, {"order": "spins opposed in none of the Co–Co pairs at 2.66 Å, none at 3.76 Å and half at 8.00 Å", "energy_meV_per_magnetic_atom": -8.1}, {"order": "parallel spins", "energy_meV_per_magnetic_atom": 0}, {"order": "spins opposed in half of the Co–Co pairs at 2.66 Å, none at 3.76 Å and none at 8.00 Å", "energy_meV_per_magnetic_atom": 97}, {"order": "spins opposed in all of the Co–Co pairs at 2.66 Å, all at 3.76 Å and all at 8.00 Å", "energy_meV_per_magnetic_atom": 115}]}, "structure": {"cell": {"a": 2.665, "b": 3.756, "c": 7.989}, "sites": [["Co", "1a", 0, 0, 0], ["Ru", "1h", 0.5, 0.5, 0.5], ["Rh", "2q", 0, 0, 0.3332], ["Rh", "2t", 0.5, 0.5, 0.1611]], "relaxed_in": "r²SCAN", "starting_structure": "a calculated one from the Alexandria database"}, "ground_state": {"method": "r²SCAN", "program": "dft", "energy_above_hull_meV_per_atom": 66}, "notes_on_the_results": {"notes": ["By their coarse meshes of k-points, the list's energies can be several meV off.", "Spins are parallel out to 7.97 Å, and opposed in half of the Co–Co pairs at 7.99 Å and in all at 8.42 Å. The spins form alternating (001) layers, 8.0 Å apart.", "This is the lowest state found from 13 collinear starts. The list's distances and energies, per Co, are from rougher runs with fewer k-points, on the structure relaxed from parallel spins. With the two compared states relaxed and with the full k-points, this state lies 14.6 meV per Co below parallel spins. The list leaves out further states, from +98 up."]}}